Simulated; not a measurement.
{"material": "amorphous As₄₆Ge₂₀Se₃₄", "nominal_atomic_percent": {"As": 46.0, "Ge": 20.0, "Se": 34.0}, "how_its_cells_were_made": "A learned potential (a NEP) cooled 6 melts of about 100 atoms (starting temperature 1200 K) at 0.7 K/ps, under 0.3 GPa, and another, PET-MAD, annealed them. VASP, in r²SCAN+rVV10 without spin, then relaxed each glass's atoms and volume at 0 K. The melts were cooled under a load, which was chosen to bring six trial glasses near their measured densities. So fast a quench leaves more disorder than a real glass has, and the composition may really crystallise or unmix.", "cells": 6, "density": {"method": "The volume that VASP's r²SCAN+rVV10 gave after the learned potential's quench.", "known_error": "It was about 4% under the measured density in 32 chalcogenide glasses and films.", "g_per_cm3": 4.59}, "thermal_conductivity": {"method": "Calculated by the harmonic theory of Allen and Feldman, in r²SCAN+rVV10 without spin, by our plane-wave PAW DFT code. That relaxed each cell's atoms again at its volume, to 0.003 eV/Å, and found its force constants by perturbation theory, at 300 eV and Γ. They were interpolated to 4×4×4 wavevectors, with the long-ranged forces of the Born charges. Those forces are left out in cell 6, and the levels there are smeared by 0.05 eV. A mode's diffusivity sums its couplings to the others by the heat flux, and we gave that sum's delta function a Gaussian's standard deviation of 0.44 to 0.47 meV, which is four spacings of the lower half of the modes. The modes have Bose–Einstein statistics, and the structure is frozen at every temperature. Anharmonicity, the long free paths of sound waves, any electrons' heat and a film's interfaces are left out.", "known_error": "It usually reads low, and it failed its check on changes. For about 35 chalcogenide glasses and films at room temperature, it gave a median of about 0.75 of the measured value, and 0.6 to 1.15 for eight in ten. Most bulk selenides read about 0.7, as did Ge₂Sb₂Te₅, the best-measured film, while one laboratory's films and two Te-rich glasses mostly read high. It followed the changes among bulk Ge–Ga–Se glasses, but among like tellurides it did worse than assuming none. Other temperatures are unchecked, and many such glasses soften or crystallise below 600 K.", "numerical_tests": "In tests on about ten chalcogenide cells, another k-point moved the value at 300 K by up to 4%, and the recommended 500 eV by about 1% at most. Leaving out the Born charges' forces lowered it by 2 to 6%. VASP's force constants, with our own sum, gave 7% more in one cell. Twice the atoms moved GeSe₂'s by −1 ± 3%.", "at_300_k_w_per_m_k": 0.16, "its_standard_error_over_the_cells": 0.006, "by_cell_at_300_k_w_per_m_k": {"1": 0.163, "2": 0.179, "3": 0.16, "4": 0.169, "5": 0.145, "6": 0.143}, "thermal_diffusivity_at_300_k_mm2_per_s": 0.112, "by_temperature_w_per_m_k": {"100 K": 0.142, "150 K": 0.152, "200 K": 0.156, "250 K": 0.159, "300 K": 0.16, "400 K": 0.161, "500 K": 0.162, "600 K": 0.162}, "notes_on_the_results": {"cautions": ["Cell 6: Its response to a field was very uneven, or off by over 10% by the program's estimate, so it was run again without the field."]}}, "minimum_thermal_conductivity": {"method": "Cahill and Pohl's formula, for comparison, with the speeds of sound from Voigt's averages of VASP's r²SCAN+rVV10 elastic constants. For those a learned potential proposed how the ions follow a strain.", "known_error": "It reads high. For about 35 chalcogenides, the value at 300 K was a median 1.3 times the measured one, and 1.1 to 2.1 for eight in ten. Such cells' Young's moduli average about 14% under the measured ones, so the speeds are probably a little low.", "longitudinal_and_transverse_speeds_km_per_s": [2.59, 1.44], "at_300_k_w_per_m_k": 0.33, "at_high_temperature_w_per_m_k": 0.33}, "thermodynamics": {"method": "Our harmonic sums over the same r²SCAN+rVV10 modes of our DFT code, at constant volume.", "known_error": "They weren't checked against measurements. They leave out anharmonicity, expansion, the glass transition and the configurational entropy.", "heat_capacity_j_per_g_k": {"100 K": 0.219, "150 K": 0.267, "200 K": 0.291, "250 K": 0.303, "300 K": 0.311, "400 K": 0.318, "500 K": 0.322, "600 K": 0.324}, "vibrational_entropy_at_300_k_j_per_k_and_mole_of_atoms": 38.6, "zero_point_energy_mev_per_atom": 28.5}, "vibrations": {"method": "Our sums over the same harmonic r²SCAN+rVV10 modes and Allen–Feldman diffusivities of our DFT code, with the cells pooled. A participation ratio is 1 where all atoms share a mode's energy equally.", "known_error": "They weren't checked against measurements. In four cells of various glasses, VASP's wavenumbers agreed within about 5 cm⁻¹ (root mean square). So small a cell describes the lowest band poorly, and overstates a localised mode's participation ratio.", "columns": ["per cent of the modes", "their mean diffusivity in mm²/s", "per cent of the conductivity at 300 K", "their mean participation ratio at Γ", "per cent of the infrared intensity at Γ, by the Born charges of cells 1, 2, 3, 4 and 5"], "by_wavenumber_per_cm": {"0 to 20": [1.5, 0.569, 8.3, 0.31, 0.1], "20 to 40": [6.5, 0.328, 20.1, 0.46, 1.0], "40 to 60": [8.8, 0.242, 20.1, 0.46, 1.9], "60 to 80": [9.9, 0.18, 16.8, 0.45, 3.5], "80 to 100": [9.6, 0.138, 12.4, 0.45, 3.9], "100 to 120": [8.3, 0.109, 8.4, 0.44, 4.7], "120 to 140": [6.0, 0.07, 3.8, 0.34, 3.5], "140 to 160": [3.0, 0.028, 0.8, 0.16, 3.0], "160 to 180": [3.0, 0.022, 0.6, 0.12, 6.2], "180 to 200": [5.0, 0.019, 0.9, 0.12, 5.3], "200 to 220": [7.1, 0.021, 1.3, 0.14, 10.8], "220 to 240": [9.0, 0.025, 2.0, 0.18, 13.8], "240 to 260": [9.8, 0.03, 2.4, 0.21, 17.6], "260 to 280": [7.3, 0.027, 1.7, 0.16, 13.2], "280 to 300": [3.8, 0.015, 0.5, 0.08, 7.4], "300 to 320": [1.2, 0.01, 0.1, 0.05, 4.1]}}, "dielectric_response": {"method": "Perturbation theory in r²SCAN+rVV10 by our DFT code, on one shifted k-point, with the ions' part from the harmonic modes at Γ. One soft mode can dominate that part in a cell, so these are medians over cells 1, 2, 3, 4 and 5.", "known_error": "These weren't checked against measurements, and defect levels in a quenched cell's gap can inflate them. In 99 chalcogenide cells the electronic constant was a median 6% above that of a method in VASP, and the static one 9%. In cells 2, 3, 4 and 5, the program warned that the k-points may be too few for this response.", "electronic_dielectric_constant": 10.2, "static_dielectric_constant": 14.1, "mean_born_charges_e": {"As": 0.23, "Ge": 2.12, "Se": -1.55}}, "run_times": ["r²SCAN+rVV10 relaxation, perturbation theory with a field and Allen–Feldman sums in our DFT code, 6 runs (100 atoms): 975 to 1,287 s each on 16 vCPUs (AMD EPYC, Intel Xeon).", "r²SCAN+rVV10 relaxation, perturbation theory and Allen–Feldman sums in our DFT code (100 atoms): 1,128 s on 16 vCPUs (AMD EPYC)."]}